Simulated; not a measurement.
{"formula": "ScNi3CuB", "space_group": "P6/mmm", "property": "Bader charges", "method": {"name": "r²SCAN, with Bader's analysis of the density", "program": "our DFT code", "known_error": "In our tests on over 100 crystals, our DFT code's and VASP's mean charges of an element differed by 0.01 e in the median, and by about 0.3 e at most, in perchlorates, where our DFT code's match a calculation with all the electrons."}, "notes": ["A Bader charge is not an oxidation state: in a salt it's usually smaller, and in an alloy it also counts how the atoms share the space.", "Our own script averages the atoms' charges, and gives any maximum of the density on a bond between two like atoms of a non-metal or metalloid to those atoms.", "Electrons between the atoms, as in an electride, count as an atom's unless the density has a maximum there."], "values": {"mean_charges_e": {"Sc": 1.67, "Ni": -0.35, "Cu": -0.34, "B": -0.28}, "mean_basin_volumes_Å3": {"Sc": 10.9, "Ni": 12.7, "Cu": 13.6, "B": 7.5}}, "structure": {"cell": {"a": 4.879, "c": 6.798}, "sites": [["Sc", "1a", 0, 0, 0], ["Sc", "1b", 0, 0, 0.5], ["Ni", "6i", 0.5, 0, 0.2946], ["Cu", "2c", "1/3", "2/3", 0], ["B", "2d", "1/3", "2/3", 0.5]], "relaxed_in": "r²SCAN", "starting_structure": "a calculated one, made by putting other elements into a structure from the Materials Project or the Crystallography Open Database and relaxing it with the learned potential PET-OMat"}, "ground_state": {"method": "r²SCAN", "program": "our DFT code", "energy_above_hull_meV_per_atom": 0, "magnetic_order": "none"}, "run_times": {"this_property": ["Our DFT code, r²SCAN single point with Bader charges (12 atoms, 800 k-points): 61 s on 4 vCPUs (Intel Xeon)."]}}